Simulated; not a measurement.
{"formula": "CsKCdBr4", "space_group": "P2_1/m", "property": "relaxed structure and formation energy", "method": {"name": "r²SCAN+rVV10", "program": "dft"}, "notes": ["A learned potential took the relaxation's first steps, and DFT finished it. No distortion of lower symmetry was looked for, except any that an order of spins or orbitals brings, so the crystal may be unstable against one.", "The hull is built from a list of measured and predicted phases of these elements, in the same method. Most of those were relaxed by a learned potential and then loosely by DFT, which in a few left the potential's cell as it was.", "A label such as Br1 counts that element's sites, in the structure's order.", "The formation energy is relative to bcc Cs, bcc K, hcp Cd and solid Br₂.", "Our list of phases has no other structure of this formula, so none was compared.", "The gap of a halide in r²SCAN+rVV10 is typically 25 to 35% too narrow, by our tests."], "values": {"formation_energy_eV_per_atom": -1.596, "energy_above_hull_meV_per_atom": 39, "cohesive_energy_eV_per_atom": 2.88, "band_gap_eV": 3.77, "gap_is_direct": true, "least_direct_gap_eV": 3.77, "density_g_per_cm3": 3.86, "volume_Å3_per_atom": 37.16, "magnetic_order": "none", "dimensions_of_bonding": 3, "is_polar": false, "nearest_neighbours_Å": {"Cd–Br": 2.58, "K–Br": 3.26, "Cs–Br": 3.5}, "neighbours": {"Cs": "8 Br at 3.50 to 3.94 Å [1 more Br at 4.66 Å]", "K": "8 Br (6 at 3.26 to 3.39 and 2 at 4.05 Å) and 2 Cd at 3.91 Å [1 more Br at 4.67 Å]", "Cd": "4 Br (1 at 2.58, 1 at 2.59 and 2 at 2.61 Å) [CdBr₄ tetrahedron, angles 99 to 115°]", "Br1": "1 Cd at 2.59 Å, 1 K at 3.39 Å and 3 Cs (1 at 3.63 and 2 at 3.94 Å)", "Br2": "1 Cd at 2.58 Å, 3 K (1 at 3.26 and 2 at 4.05 Å) and 1 Cs at 3.50 Å", "Br3": "1 Cd at 2.61 Å, 2 K at 3.33 and 3.35 Å and 2 Cs at 3.68 and 3.72 Å"}, "lowest_mixture_of_other_formulas": [{"formula": "CsCdBr3", "space_group": "P6_3/mmc", "share_of_atoms": 0.714, "formation_energy_eV_per_atom": -1.498, "structure_is_from": "the Materials Project"}, {"formula": "KBr", "space_group": "Fm-3m", "share_of_atoms": 0.286, "formation_energy_eV_per_atom": -1.979, "structure_is_from": "the Materials Project"}], "energy_above_that_mixture_meV_per_atom": 39}, "structure": {"cell": {"a": 7.473, "b": 7.55, "c": 9.729, "beta": 108.6}, "sites": [["Cs", "2e", 0.2484, 0.25, 0.4397], ["K", "2e", 0.2733, 0.25, 0.9437], ["Cd", "2e", 0.7211, 0.25, 0.8175], ["Br", "2e", 0.9046, 0.25, 0.6317], ["Br", "2e", 0.9319, 0.25, 0.0853], ["Br", "4f", 0.5177, 0.0124, 0.2341]], "relaxed_in": "r²SCAN+rVV10", "before_relaxation": {"source": "a calculated one from the Alexandria database", "space_group": "P2_1/m", "cell": {"a": 7.897, "b": 7.835, "c": 9.871, "beta": 107.78}, "sites": [["Cs", "2e", 0.2407, 0.25, 0.439], ["K", "2e", 0.2755, 0.25, 0.9435], ["Cd", "2e", 0.7303, 0.25, 0.8194], ["Br", "2e", 0.9188, 0.25, 0.6407], ["Br", "2e", 0.9373, 0.25, 0.0819], ["Br", "4f", 0.4989, 0.006, 0.2332]]}}, "notes_on_the_results": {"notes": ["No moments survive from a start with parallel spins.", "The band gap is direct, at Γ."], "on_the_method": {"known_error": "On compounds with a large volume per atom in our tests, it missed measured formation enthalpies by 0.06 eV per atom and volumes by 1.7% on average. Its competing phases and elements may have used any of our builds. Put on one zero, their energies agreed within 0.13 meV per atom in nine of ten, but about one magnetic run in fifty ended in another state."}}, "run_times": {"relaxation_and_ground_state": ["The learned potential PET-MAD, first guess at the structure, which DFT may not use (14 atoms): 12 s on 4 vCPUs (AMD EPYC).", "r²SCAN+rVV10 single point (14 atoms, 3×3×3 k-mesh, spin-polarised): 9 s on 16 vCPUs (Intel Xeon).", "r²SCAN+rVV10 relaxation, 2 runs (14 atoms): 9 s (3×3×3 k-mesh, 8 steps) and 18 s (72 k-points, 2 steps) on 16 vCPUs.", "r²SCAN+rVV10 single point with band energies (14 atoms, 3×3×3 k-mesh, bands at 55 k-points): 14 s on 16 vCPUs (Intel Xeon).", "r²SCAN+rVV10 single point with band energies (14 atoms, 3×3×3 k-mesh, bands at 5 k-points): 11 s on 4 vCPUs (AMD EPYC).", "Together these used 15 vCPU-minutes."]}}